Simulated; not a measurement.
{"fragment": "RuH2(PF3)4", "formula": "RuP4H2F12", "covered_by": "CH3*, 4 in the cell, or 2.5 a nm²", "face": "RuAl(100)", "about": "Part of a network of reactions for the thermal atomic layer deposition of RuAl on itself. The slab was cut from the crystal at rev-vdW-DF2's lattice (a = 2.993 Å), and is 8.8 Å thick, with its lowest 57% of atoms held and Al outermost. In rev-vdW-DF2 it had the lowest surface energy of 8 endings of 5 low-index faces that aren't polar, each in its smallest cell, at chemical potentials midway between those of the film's equilibria with its two neighbouring solids. In rev-vdW-DF2's tests of this slab with Cl, CO and an adatom, a finer k-mesh than the energies' moved an energy of adsorption by up to 0.02 eV (0.9%), a wider cell (where the site was the same) by 0.02 eV (0.9%), and more held layers by 0.02 eV (1.2%), where the percentages are of those energies' mean size.", "method": "Plane-wave PAW DFT in our DFT code. rev-vdW-DF2 made the structures and vibrations, from starts that learned potentials proposed, and r²SCAN+rVV10, optB88-vdW and RPBE are single points on those structures. optB88-vdW is close kin to rev-vdW-DF2, so their agreement shows little. RPBE has no dispersion, so it binds large fragments too weakly, to the slab and to each other. A star marks what is adsorbed. Energies are electronic, with no zero-point energy unless they say so. PET-MAD ran with D3 dispersion. The slab is Al72Ru54, with its lowest 72 atoms held, in a cell of 1.61 nm² by 30 Å, with a dipole correction. Its k-mesh is 2×2 shifted for structures and 3×3 for energies, which are extrapolated from a Gaussian smearing of 0.2 eV. Each energy had a search for lower electronic states. rev-vdW-DF2's also tested for a magnet, and the other methods have spin only where it found one. In a bond or a structure the slab's atoms are marked (s) and the layer's (l), and z is from the slab's highest atom under the layer alone. Atoms count as bonded within 1.22 times the sum of their covalent radii plus 0.1 Å, and hollows of different stacking aren't told apart. Wavenumbers are with the slab held still, so by the reduced mass the stretch of a bond to one of its atoms is too low, by up to about half where that atom is much the lighter. The layer is held still too, so the stretch of a heavy atom's bond to one of its light atoms can be several times too low. The layer's copies are spectators, and whatever the equation names is added to them. Every structure has that same count, which stay whole on the slab but are arranged anew, and its energy is taken against the layer alone, as its own search arranged it, which needn't be the lowest way. What is added can squeeze the spectators into the rest of a small cell, which can cost more than on a wide face at this coverage. Only a metal atom that is added, bare or in a complex, may bond to spectators, and not if one of its ligands is their like. Any other bond to one counts as another species, and so as another step. Whether such a layer would form, or last at a process's temperature, isn't tested here.", "the_layer_alone_in_rev-vdW-DF2": {"copies_by_their_bonds": {"C to 1 Al": 4}}, "known_errors": ["Against 9 binding energies of H, O and small molecules on Ru, Rh and Ir, derived from measurements, the mean absolute error was 0.33 eV (29% of the mean size) in rev-vdW-DF2, 0.49 (43%) in r²SCAN+rVV10, 0.33 (29%) in optB88-vdW and 0.29 (25%) in RPBE. In rev-vdW-DF2, all of them were too strong. RPBE's error is mostly that of NH₃ and two alkanes, which it binds too weakly or not at all. In rev-vdW-DF2, 7 differences between them of over 0.2 eV (0.61 on average) were 25% off, and 100% had the right sign. So rev-vdW-DF2 missed our pass mark (0.2 eV and 25%, with differences under 50% off and 85% right in sign). Trends between faces are barely tested. No measured case had a halogen, a precursor or a large ligand, or was on Mo or a compound.", "In all 26 whole reactions that were checked against tabulated enthalpies (of metal halides, carbonyls and RuO₄), all four methods put the way from the gaseous precursor to the film too far uphill, by a mean 1.6 to 1.9 eV a molecule (47% to 57% of the mean size). Their spread doesn't show this error, and how it's shared among the steps is unknown.", "That check is of clean faces. Among spectators only two values were checked, water's binding among O on Ru and CO's barrier to burning among O on Rh (with 0.44 of a layer, against the measured 0.5), and the mean absolute error was 0.18 eV (20% of the mean size) in rev-vdW-DF2, 0.33 (37%) in r²SCAN+rVV10, 0.18 (21%) in optB88-vdW and 0.27 (30%) in RPBE. These are too few for a pass.", "A lower arrangement may exist. A fragment that is no step's reactant has seldom had such a start.", "Of 161 random states and tops on covered faces, a search twice as long from another seed found one lower by over 0.1 eV for 29 (18%), by 1.12 eV at most, and only a higher one for 25. It found one for 1 of the 2 that had none.", "In 14 random cases with no spin in the narrower cells, VASP's r²SCAN+rVV10 gave the saddles' heights over their two ends within 0.008 eV of this program's on average (1.0% of their mean size), and 0.04 eV at worst."], "search": "The learned potential PET-MAD relaxed 56 starts, and then 32 changes to the lowest. The starts brought the free molecule down onto the layer or into a hole in it, or took its poses from the clean face, so a lower form may lie behind a barrier. One more had DFT's state on the clean face, held while the spectators settled. Another learned potential relaxed the lowest again. DFT relaxed 6 of the proposed structures.", "reaction": "RuH2(PF3)4(g) → RuH2(PF3)4*", "its_energy_eV": {"covered": {"rev-vdW-DF2": -0.79, "r²SCAN+rVV10": -0.9, "optB88-vdW": -1.04, "RPBE": 0.38, "range": "1.42 eV, 183% of their mean size (0.25 eV without RPBE)", "signs": "differ, but only by RPBE's"}}, "in_rev-vdW-DF2": {"bonded": "no bond to the slab", "bonds_to_the_slab_Å": "none, and the nearest contact is 2.29 Å", "own_bonds_Å": {"Ru1–P3": 2.24, "F2–P3": 1.57, "P3–F4": 1.58, "P3–F5": 1.57, "Ru1–P7": 2.24, "F6–P7": 1.57, "P7–F8": 1.57, "P7–F9": 1.58, "Ru1–P11": 2.27, "F10–P11": 1.58, "P11–F12": 1.58, "P11–F13": 1.58, "Ru1–P15": 2.26, "F14–P15": 1.57, "P15–F16": 1.57, "P15–F17": 1.57, "Ru1–H18": 1.7, "Ru1–H19": 1.65}, "bader_charge_e": -0.25, "bader_charges_e": {"Ru1": 0.16, "F2": -0.79, "P3": 2.43, "F4": -0.82, "F5": -0.8, "F6": -0.81, "P7": 2.43, "F8": -0.79, "F9": -0.81, "F10": -0.79, "P11": 2.36, "F12": -0.81, "F13": -0.82, "F14": -0.79, "P15": 2.41, "F16": -0.79, "F17": -0.79}, "work_function_eV": {"the_layer_alone": 4.22, "with_it": 3.88}, "wavenumbers_cm-1": "15 17 20 24 29 32 35 41 43 47 57 68 73 75 80 167 169 180 203 205 208 209 210 213 279 284 286 335 339 347 355 360 364 367 374 474 474 482 504 557 602 678 697 787 799 809 812 826 832 837 840 853 856 862 881 1544 1911", "to_the_nearest_spectators_Å": ["F5–H(l) 2.99", "F5–H(l) 3.01", "F13–H(l) 3.03"], "structure_Å": "Ru1 0.00 0.00 3.74; F2 2.64 1.72 4.72; P3 1.97 1.03 3.48; F4 2.02 2.26 2.50; F5 3.23 0.26 2.93; F6 -3.00 0.88 2.76; P7 -2.22 -0.23 3.55; F8 -3.12 -0.25 4.84; F9 -2.83 -1.49 2.82; F10 1.09 -2.99 4.79; P11 0.66 -2.16 3.52; F12 -0.32 -3.22 2.89; F13 1.93 -2.47 2.63; F14 -0.85 -1.02 6.79; P15 0.04 0.01 6.01; F16 -0.40 1.32 6.77; F17 1.40 -0.24 6.75; H18 -0.08 0.12 2.05; H19 -0.45 1.58 3.73; H(l) 6.01 1.24 2.43; H(l) 5.16 -2.00 2.42; H(l) 2.62 -5.41 2.43"}, "notes": ["So that value says nothing of the layer's effect, and isn't given."], "doubts": ["Some of these results are doubtful; see the notes after them."], "notes_on_the_results": {"doubts": ["In rev-vdW-DF2 2 of 6 starts of RuH2(PF3)4* didn't stay as they were. The lowest of those became RuH2(PF2)(PF3)3* + F*, 2.67 eV below the given state, which may be short-lived."]}, "run_times": ["a search for a fragment's layers with the learned potential PET-MAD (214 atoms): 13,337 s on 16 vCPUs (Intel Xeon).", "anneals by molecular dynamics, and relaxations with a learned potential, and not DFT (142 atoms): 139 s on one shared H100.", "relaxations with a learned potential, and not DFT, 2 runs (142 to 161 atoms): 1 to 2 s each on one shared H100.", "rev-vdW-DF2 relaxation of a slab in our DFT code, 10 runs (142 to 161 atoms): 160 to 1,657 s each on 16 vCPUs (AMD EPYC, Intel Xeon).", "rev-vdW-DF2 single point on a slab in our DFT code, with a search for lower electronic states, 4 runs (142 to 161 atoms): 152 to 757 s each on 16 vCPUs (AMD EPYC, Intel Xeon).", "a search for a fragment's poses with the learned potential PET-MAD (145 atoms): 1,086 s on 16 vCPUs (AMD EPYC).", "a search for a fragment's poses among spectators with the learned potential PET-MAD (161 atoms): 659 s on 16 vCPUs (AMD EPYC).", "a search for spectators' places around a held fragment with the learned potential PET-MAD (161 atoms): 121 s on 16 vCPUs (Intel Xeon).", "r²SCAN+rVV10 single point on a slab in our DFT code, with a search for lower electronic states, 2 runs (142 to 161 atoms): 264 to 611 s each on 16 vCPUs (AMD EPYC, Intel Xeon).", "optB88-vdW single point on a slab in our DFT code, with a search for lower electronic states, 2 runs (142 to 161 atoms): 136 to 176 s each on 16 vCPUs (AMD EPYC).", "RPBE single point on a slab in our DFT code, with a search for lower electronic states, 2 runs (142 to 161 atoms): 81 to 99 s each on 16 vCPUs (AMD EPYC).", "rev-vdW-DF2 force constants of an adsorbate by finite differences in our DFT code, 4 runs (161 atoms): 704 to 1,358 s each on 16 vCPUs (AMD EPYC, Intel Xeon)."]}